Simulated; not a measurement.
{"title": "Ge₂H₆(g) → Ge₂H₅* + H*, at the two atoms of one dimer (bare Ge and bare Ge) on otherwise H-covered Si(001)-2×1", "sort": "dissociative adsorption", "process": "epitaxy on Si from the vapour, or its doping, pretreatment or contamination", "equation": "Ge₂H₆(g) → Ge₂H₅* + H*", "surface": "H-covered Si(001)-2×1: rows of dimers, eight to a cell. Each dangling bond bears H, except at the reacting site. The site is the two atoms of one dimer (Ge and Ge), which are bare. What it costs to uncover a site isn't counted. In the equation, * marks a group on the surface.", "molecules": ["digermane"], "series": [{"series": "dissociative adsorption, as the reaction changes (crystal: Si; face: (001)-2×1; cover of the other sites: H; at the two atoms of one dimer (bare Ge and bare Ge))", "what_changes": "the reaction", "here": "Ge₂H₆(g) → Ge₂H₅* + H*"}, {"series": "dissociative adsorption, as the site's atoms change (reaction: Ge₂H₆(g) → Ge₂H₅* + H*; crystal: Si; face: (001)-2×1; cover of the other sites: H; site: the two atoms of one dimer)", "what_changes": "the site's atoms", "here": "at the two atoms of one dimer (bare Ge and bare Ge)"}, {"series": "dissociative adsorption, as the cover of the other sites changes (reaction: Ge₂H₆(g) → Ge₂H₅* + H*; crystal: Si; face: (001)-2×1; at the two atoms of one dimer (bare Ge and bare Ge))", "what_changes": "the cover of the other sites", "here": "H"}], "method": {"slab": "The slab has 7 atomic layers, and was built at the bulk's r²SCAN+rVV10 lattice constants. Its lowest two layers are held, as is the underside's ending of H. The top's reconstruction and cover were chosen, and weren't tested against others. For this record DFT relaxed all but the 64 held atoms of the slab's 158 (Ge₂Si₁₁₀H₄₆), in a periodic cell of 15.37 by 15.37 Å at 90° (2.36 nm²) that is 27.5 Å high.", "dft": "Plane-wave PAW DFT in our DFT code, with a cutoff of 510 eV (around which the plane waves fade out), the single k-point (0.25, 0.25), Gaussian smearing of 0.02 eV and a dipole correction. Each gas is one molecule in a box, at the same cutoff. Structures were converged on r²SCAN+rVV10's own forces, to 0.03 eV/Å unless a doubt says otherwise, by our optimiser, in which a learned potential only chooses the next point. Each energy is then a single point with a search for lower electronic states, magnetic ones included. The values in HSE06-D3(BJ), rev-vdW-DF2, RPBE and ωB97M-V are such single points on r²SCAN+rVV10's structures, and not those methods' own minima or saddles. RPBE has no dispersion term, so can put a state that dispersion binds, as it does a large adsorbed molecule, far too high.", "search": "Paths were searched with the potential PET-MAD (PET-MAD-S 1.6, learned from r²SCAN without spin), with D3(BJ) added. From 2 choices of reacting atoms it relaxed 109 poses with the bonds half made, tried to climb from 18 of them to saddles, and drove the bonds from 10 other starts, and found 4 paths, repeats included. 2 of the lowest paths were then tried in DFT. The record gives one that runs downhill from the gas if there is one, and otherwise the lowest, preferring those without side reactions. Each saddle has a negative curvature in DFT, and was followed down on both sides. A lower path, or another reaction altogether, may exist. Any barrier between the gas and the path's start wasn't searched for in DFT.", "zero_point_terms": "They are harmonic, from the vibrations of 14 atoms at and around the reacting bonds, with all the others held. Each is for r²SCAN+rVV10's own states, and needn't suit a method whose value is between others.", "warnings": "The optimiser's points go through the program's interface for dynamics, which can warn of a trajectory's energy whenever the search jumps to an unrelated structure. A real change of electronic state at a given structure shows against its single point, and is then listed as a doubt."}, "known_errors": ["This sort of step missed our check against measurements. Against 3 measured activation energies of hydrides' and HCl's sticking on Si(001) and Ge(001), with zero-point terms added and the lowest of our mechanisms for each, r²SCAN+rVV10 was off by 0.33 eV on average (98% of their mean size), and too low in each. On the same structures the error was 0.26 eV (77%) in HSE06-D3(BJ), 0.21 eV (62%) in rev-vdW-DF2, 0.19 eV (57%) in RPBE. An apparent activation energy of sticking is only a rough measure of the saddle's energy from the gas.", "In 94 random steps of this kind, a second search with two to four times the tries found a path more than 0.1 eV lower, or one with no barrier, in 6, where barriers averaged 1.0 eV. Six slower ones hadn't ended, and neither search can find a mechanism that wasn't among its routes.", "On our structures, mostly of non-metals, VASP's single points repeated 133 of r²SCAN+rVV10's barriers to 0.008 eV on average (1% of their mean size), and 159 reaction energies to 0.012 eV (1%). A finer k-mesh moved such values by under 0.01 eV on average (under 1%), and by 0.17 eV at most.", "Energies are electronic ones, extrapolated to no smearing, with no zero-point, thermal or entropy terms and no spin–orbit coupling. They hold for this slab and coverage, and the slab's size wasn't varied for this case."], "reacting_bonds": {"site_and_mechanism": "Ge₂H₅ goes to a surface Ge atom and H to the other", "bonds_to_form": ["Ge160–Ge12", "H161–Ge11"], "bonds_to_break": ["Ge160–H161"]}, "outcome": "One saddle was found on the path.", "values": [{"quantity": "barrier", "definition": "The energy of the saddle less that of the adsorbed complex. The path itself starts 0.05 eV above the latter, and no barrier between those two was calculated.", "eV": {"r²SCAN+rVV10": 0.52, "HSE06-D3(BJ)": 0.58, "rev-vdW-DF2": 0.57, "RPBE": 0.37, "ωB97M-V": 0.73}, "agreement": "The slab's 4 methods with dispersion span 0.21 eV, or 40% of r²SCAN+rVV10's value.", "zero_point_term_to_add_eV": {"r²SCAN+rVV10": -0.04}}, {"quantity": "saddle's energy from the gas", "definition": "The energy of the saddle less that of the reactants apart. It's negative where the saddle lies below the gas's level.", "eV": {"r²SCAN+rVV10": -0.01, "HSE06-D3(BJ)": -0.13, "rev-vdW-DF2": 0.07, "RPBE": 0.62, "ωB97M-V": 0.1}, "agreement": "The slab's 4 methods with dispersion disagree on the sign, and span 0.23 eV.", "zero_point_term_to_add_eV": {"r²SCAN+rVV10": -0.02}}, {"quantity": "reverse barrier", "definition": "The energy of the saddle less that of the path's end.", "eV": {"r²SCAN+rVV10": 2.11, "HSE06-D3(BJ)": 2.17, "rev-vdW-DF2": 1.88, "RPBE": 1.72, "ωB97M-V": 2.39}, "agreement": "The slab's 4 methods with dispersion span 0.51 eV, or 24% of r²SCAN+rVV10's value.", "zero_point_term_to_add_eV": {"r²SCAN+rVV10": -0.06}}, {"quantity": "largest rise", "definition": "Each method's own largest rise from one state to a later one, between the reactants and the products, among the states that it calculated. In r²SCAN+rVV10 it's from the adsorbed complex to the saddle.", "eV": {"r²SCAN+rVV10": 0.52, "HSE06-D3(BJ)": 0.58, "rev-vdW-DF2": 0.57, "RPBE": 0.62, "ωB97M-V": 0.73}, "agreement": "The slab's 4 methods with dispersion span 0.21 eV, or 40% of r²SCAN+rVV10's value.", "zero_point_term_to_add_eV": {"r²SCAN+rVV10": -0.04}}, {"quantity": "adsorption energy", "definition": "The energy of the adsorbed complex less that of the reactants apart. It's negative where the gas binds, before it reacts. Only places near the reacting sites were searched.", "eV": {"r²SCAN+rVV10": -0.53, "HSE06-D3(BJ)": -0.72, "rev-vdW-DF2": -0.5, "RPBE": 0.25, "ωB97M-V": -0.63}, "agreement": "The slab's 4 methods with dispersion agree on the sign, and span 0.22 eV, or 42% of r²SCAN+rVV10's value. RPBE, without dispersion, has the opposite sign to r²SCAN+rVV10.", "zero_point_term_to_add_eV": {"r²SCAN+rVV10": 0.01}}, {"quantity": "reaction energy", "definition": "The energy of the path's end less that of the reactants apart. It's negative where the step releases energy. The product is the minimum in which this path ends, and may not be the lowest.", "eV": {"r²SCAN+rVV10": -2.12, "HSE06-D3(BJ)": -2.31, "rev-vdW-DF2": -1.81, "RPBE": -1.1, "ωB97M-V": -2.29}, "agreement": "The slab's 4 methods with dispersion agree on the sign, and span 0.50 eV, or 24% of r²SCAN+rVV10's value. RPBE, without dispersion, has the same sign as r²SCAN+rVV10.", "zero_point_term_to_add_eV": {"r²SCAN+rVV10": 0.04}}], "rate_constants": {"about": "log₁₀ of rates in s⁻¹ over one saddle at one site, by harmonic transition-state theory. Each takes its method's energies, and r²SCAN+rVV10's quantum vibrations of the atoms that the zero-point terms cover, with those under 50 cm⁻¹ raised to that. The spread is that of the methods with dispersion. It isn't the whole error, since tunnelling, other paths, anharmonic motion and the other atoms' entropy are left out. None is given where a barrier is too low for the theory, or from a molecule that the method binds by under 3kT. They haven't been checked against measurements, and aren't rates of growth or etching.", "tables": [{"of": "From the gas over the saddle. It's for a free site and an ideal gas at 1 Torr, and holds while adsorbed molecules mostly desorb again. None is given where they would mostly fill the site.", "rates": [{"celsius": 400, "log10_per_second": {"r²SCAN+rVV10": 1.2, "HSE06-D3(BJ)": 2.1, "rev-vdW-DF2": 0.6, "RPBE": -3.5, "ωB97M-V": 0.4}, "spread_in_decades": 1.7}, {"celsius": 600, "log10_per_second": {"r²SCAN+rVV10": 1.3, "HSE06-D3(BJ)": 2.0, "rev-vdW-DF2": 0.9, "RPBE": -2.3, "ωB97M-V": 0.7}, "spread_in_decades": 1.3}, {"celsius": 800, "log10_per_second": {"r²SCAN+rVV10": 1.5, "HSE06-D3(BJ)": 2.0, "rev-vdW-DF2": 1.1, "RPBE": -1.5, "ωB97M-V": 0.9}, "spread_in_decades": 1.1}, {"celsius": 1000, "log10_per_second": {"r²SCAN+rVV10": 1.6, "HSE06-D3(BJ)": 2.1, "rev-vdW-DF2": 1.3, "RPBE": -0.9, "ωB97M-V": 1.1}, "spread_in_decades": 1.0}]}, {"of": "From the adsorbed complex over the saddle. The molecule can desorb instead, so this doesn't rank gases by how readily they react.", "rates": [{"celsius": 400, "log10_per_second": {"r²SCAN+rVV10": 8.7, "HSE06-D3(BJ)": 8.2, "rev-vdW-DF2": 8.3, "RPBE": null, "ωB97M-V": 7.1}, "spread_in_decades": 1.6}, {"celsius": 600, "log10_per_second": {"r²SCAN+rVV10": 9.5, "HSE06-D3(BJ)": 9.1, "rev-vdW-DF2": 9.2, "RPBE": null, "ωB97M-V": 8.3}, "spread_in_decades": 1.2}, {"celsius": 800, "log10_per_second": {"r²SCAN+rVV10": 10.1, "HSE06-D3(BJ)": 9.7, "rev-vdW-DF2": 9.8, "RPBE": null, "ωB97M-V": 9.1}, "spread_in_decades": 1.0}, {"celsius": 1000, "log10_per_second": {"r²SCAN+rVV10": 10.4, "HSE06-D3(BJ)": 10.2, "rev-vdW-DF2": 10.2, "RPBE": null, "ωB97M-V": 9.6}, "spread_in_decades": 0.8}]}, {"of": "Backwards from the path's end over the saddle.", "rates": [{"celsius": 400, "log10_per_second": {"r²SCAN+rVV10": -2.2, "HSE06-D3(BJ)": -2.7, "rev-vdW-DF2": -0.5, "RPBE": 0.6, "ωB97M-V": -4.4}, "spread_in_decades": 3.9}, {"celsius": 600, "log10_per_second": {"r²SCAN+rVV10": 1.3, "HSE06-D3(BJ)": 0.9, "rev-vdW-DF2": 2.6, "RPBE": 3.6, "ωB97M-V": -0.3}, "spread_in_decades": 2.9}, {"celsius": 800, "log10_per_second": {"r²SCAN+rVV10": 3.6, "HSE06-D3(BJ)": 3.3, "rev-vdW-DF2": 4.6, "RPBE": 5.4, "ωB97M-V": 2.2}, "spread_in_decades": 2.4}, {"celsius": 1000, "log10_per_second": {"r²SCAN+rVV10": 5.1, "HSE06-D3(BJ)": 4.8, "rev-vdW-DF2": 6.0, "RPBE": 6.6, "ωB97M-V": 4.0}, "spread_in_decades": 2.0}]}]}, "states": {"about": "All of these are r²SCAN+rVV10's, unless a key names another method. An atom's number is its place in the cell, and a bonded neighbour is any atom within about 1.3 times the sum of the covalent radii, which at a saddle can be a mere contact. Energies count from the surface before the step, with any arriving gas far away. An imaginary wavenumber is from DFT's curvature along a direction that the optimiser's model gave, so its size is a lower limit. Stiff vibrations are the harmonic ones above 1300 cm⁻¹, of the atoms around the reacting bonds alone. Bader's charges are left out where their basins were doubtful, and on a slab with covalent bonds between like atoms, where their signs can mislead. Löwdin's are on another scale, and are too positive by the electrons that their orbitals miss, as their mean shows. A slab's gap and edges are those of the whole thin slab at its k-points, surface states and underside included, so they aren't the material's own. Those points omit Γ, so they can overstate even the slab's gap, and serve only to compare states. Where a molecule has no bound empty level, its LUMO is a state of its box. The dipole is the whole cell's, and is positive where its positive end is on top.", "in_order": [{"state": "the surface before the step", "is": "a minimum", "bonded_neighbours_Å": {"Ge11": "Si23 2.38, Si27 2.38, Ge12 2.48", "Ge12": "Si24 2.47, Si28 2.47, Ge11 2.48"}, "loewdin_charges_e": {"Ge11": 0.19, "Ge12": -0.16, "mean of all atoms": 0.04}, "gap_eV": {"r²SCAN+rVV10": 1.22, "HSE06-D3(BJ)": 1.64}, "band_edges_from_the_vacuum_eV": {"r²SCAN+rVV10": {"highest_filled": -5.28, "lowest_empty": -4.06}, "HSE06-D3(BJ)": {"highest_filled": -5.48, "lowest_empty": -3.83}}, "dipole_e_Å": 0.16}, {"state": "the arriving gas", "is": "a molecule of Ge₂H₆", "lengths_Å": {"Ge160–H161": 1.52}, "stiff_vibrations_per_cm": [2136, 2141, 2145, 2146, 2155, 2156], "bonded_neighbours_Å": {"Ge160": "H162 1.52, H163 1.52, H161 1.52, Ge159 2.40", "H161": "Ge160 1.52"}, "loewdin_charges_e": {"Ge160": 0.28, "H161": -0.04, "mean of all atoms": 0.04}, "homo_lumo_gap_eV": {"r²SCAN+rVV10": 6.99, "HSE06-D3(BJ)": 7.16}}, {"state": "the adsorbed complex", "is": "a minimum off the path, the lowest that was found with the gas whole, which may lie at another site", "energy_eV": -0.53, "lengths_Å": {"Ge160–H161": 1.52, "H163–Ge11": 1.9, "Ge160–Ge11": 3.31}, "stiff_vibrations_per_cm": [1780, 2135, 2146, 2155, 2166, 2169], "bonded_neighbours_Å": {"Ge11": "H163 1.90, Si23 2.39, Si27 2.40, Ge12 2.52", "Ge160": "H162 1.52, H161 1.52, H163 1.59, Ge159 2.40", "H161": "Ge160 1.52", "H163": "Ge160 1.59, Ge11 1.90"}, "loewdin_charges_e": {"Ge11": 0.16, "Ge160": 0.36, "H161": -0.01, "H163": -0.06, "mean of all atoms": 0.04}, "gap_eV": {"r²SCAN+rVV10": 1.49, "HSE06-D3(BJ)": 1.92}, "dipole_e_Å": 0.51, "other_bonds_since_the_reactants": "Ge11–H163 formed"}, {"state": "the path's start", "is": "a minimum", "energy_eV": -0.47, "lengths_Å": {"Ge160–Ge12": 3.96, "H161–Ge11": 1.92, "Ge160–H161": 1.59}}, {"state": "the saddle", "is": "a saddle", "energy_eV": -0.01, "lengths_Å": {"Ge160–Ge12": 3.02, "H161–Ge11": 1.66, "Ge160–H161": 1.84}, "angles_deg": {"H161–Ge160–Ge12": 75, "Ge160–H161–Ge11": 122}, "imaginary_wavenumber_per_cm": 176, "stiff_vibrations_per_cm": [1565, 2020, 2085, 2134, 2158, 2175], "bonded_neighbours_Å": {"Ge11": "H161 1.66, Si23 2.39, Si27 2.39, Ge12 2.51", "Ge12": "Si24 2.43, Si28 2.43, Ge11 2.51, Ge160 3.02", "Ge160": "H162 1.53, H163 1.55, H161 1.84, Ge159 2.41, Ge12 3.02", "H161": "Ge11 1.66, Ge160 1.84"}, "loewdin_charges_e": {"Ge11": 0.11, "Ge12": -0.23, "Ge160": 0.36, "H161": -0.04, "mean of all atoms": 0.04}, "gap_eV": {"r²SCAN+rVV10": 1.36, "HSE06-D3(BJ)": 1.74}, "dipole_e_Å": 0.48}, {"state": "the path's end", "is": "a minimum", "energy_eV": -2.12, "lengths_Å": {"Ge160–Ge12": 2.43, "H161–Ge11": 1.54, "Ge160–H161": 4.06}, "stiff_vibrations_per_cm": [2059, 2096, 2111, 2118, 2134, 2143], "bonded_neighbours_Å": {"Ge11": "H161 1.54, Si23 2.39, Si27 2.39, Ge12 2.49", "Ge12": "Si24 2.40, Si28 2.40, Ge160 2.43, Ge11 2.49", "Ge160": "H163 1.53, H162 1.53, Ge159 2.41, Ge12 2.43", "H161": "Ge11 1.54"}, "loewdin_charges_e": {"Ge11": 0.06, "Ge12": -0.04, "Ge160": 0.17, "H161": -0.02, "mean of all atoms": 0.04}, "gap_eV": {"r²SCAN+rVV10": 1.99, "HSE06-D3(BJ)": 2.44}, "dipole_e_Å": 0.25}]}, "structures": {"about": "Positions in Å of the reacting groups and the atoms that hold them, with the vacuum along +z. The slab is periodic in its plane, so two bonded atoms may be printed a cell apart. The minima and saddles are r²SCAN+rVV10's.", "the path's start": "Ge11 8.66 7.69 14.75; Ge12 11.10 7.68 15.41; Si23 7.78 5.70 13.74; Si24 11.42 5.83 13.82; Si27 7.79 9.67 13.74; Si28 11.43 9.54 13.82; Ge159 9.38 9.15 18.74; Ge160 7.99 7.40 17.86; H161 7.61 7.79 16.36; H162 8.65 6.03 17.74; H163 6.61 7.26 18.50; H164 10.55 8.53 19.47; H165 9.86 10.02 17.59; H166 8.54 9.97 19.71", "the saddle": "Ge11 8.53 7.69 14.82; Ge12 11.00 7.68 15.25; Si23 7.78 5.70 13.74; Si24 11.44 5.79 13.79; Si27 7.78 9.69 13.74; Si28 11.44 9.58 13.80; Ge159 11.08 8.61 18.79; Ge160 9.34 7.31 17.75; H161 8.12 7.70 16.43; H162 9.55 5.81 17.57; H163 8.04 7.49 18.56; H164 12.39 7.89 18.48; H165 11.09 9.99 18.15; H166 10.86 8.75 20.30", "the path's end": "Ge11 8.36 7.68 15.03; Ge12 10.85 7.68 15.06; Si23 7.79 5.74 13.76; Si24 11.42 5.74 13.76; Si27 7.79 9.63 13.76; Si28 11.43 9.63 13.78; Ge159 13.25 9.42 17.71; Ge160 11.77 7.56 17.30; H161 7.80 7.68 16.46; H162 12.54 6.25 17.43; H163 10.64 7.54 18.33; H164 14.48 9.01 18.51; H165 13.71 9.96 16.36; H166 12.52 10.54 18.45"}, "run_times": ["relaxations with the learned potential PET-MAD and D3(BJ) (158 atoms): 49 s on 8 vCPUs (AMD EPYC).", "search for the step's paths with the learned potential PET-MAD and D3(BJ) (166 atoms): 2,765 s on 16 vCPUs (AMD EPYC).", "r²SCAN+rVV10 relaxation in our DFT code, with the learned potential PET-MAD choosing the steps, 3 runs (158 to 166 atoms): 65 to 140 s each on 16 vCPUs (AMD EPYC, Intel Xeon).", "r²SCAN+rVV10 single point in our DFT code, with a search for lower electronic states, 6 runs (158 to 166 atoms): 97 to 278 s each on 16 vCPUs (AMD EPYC, Intel Xeon).", "r²SCAN+rVV10 relaxation of a molecule in our DFT code, with the learned potential PET-MAD choosing the steps (8 atoms): 21 s on 8 vCPUs (AMD EPYC).", "r²SCAN+rVV10 single point of a molecule in our DFT code, with a search for lower electronic states (8 atoms): 20 s on 8 vCPUs (AMD EPYC).", "r²SCAN+rVV10 search for saddles and their ends in our DFT code, with the learned potential PET-MAD choosing the steps (166 atoms): 1,008 s on 16 vCPUs (AMD EPYC).", "rev-vdW-DF2 single point of a molecule in our DFT code, with a search for lower electronic states (8 atoms): 14 s on 8 vCPUs (AMD EPYC).", "RPBE single point of a molecule in our DFT code, with a search for lower electronic states (8 atoms): 6 s on 8 vCPUs (AMD EPYC).", "HSE06-D3(BJ) single point of a molecule in our DFT code, with a search for lower electronic states (8 atoms): 18 s on 8 vCPUs (AMD EPYC).", "ωB97M-V single point of a molecule in our DFT code, with a search for lower electronic states (8 atoms): 39 s on 8 vCPUs (AMD EPYC).", "rev-vdW-DF2 single point in our DFT code, with a search for lower electronic states (158 atoms): 64 s on 16 vCPUs (AMD EPYC).", "RPBE single point in our DFT code, with a search for lower electronic states (158 atoms): 59 s on 16 vCPUs (AMD EPYC).", "HSE06-D3(BJ) single point in our DFT code, with a search for lower electronic states (158 atoms): 24 s on one H200.", "ωB97M-V single point in our DFT code, with a search for lower electronic states (158 atoms): 78 s on one H200.", "rev-vdW-DF2 single points on 3 structures in our DFT code, with a search for lower electronic states (166 atoms): 270 s on 16 vCPUs (AMD EPYC).", "RPBE single points on 3 structures in our DFT code, with a search for lower electronic states (166 atoms): 297 s on 16 vCPUs (Intel Xeon).", "HSE06-D3(BJ) single points on 3 structures in our DFT code, with a search for lower electronic states (166 atoms): 65 s on one H200.", "ωB97M-V single points on 3 structures in our DFT code, with a search for lower electronic states (166 atoms): 222 s on one H200.", "r²SCAN+rVV10 force constants by finite differences in our DFT code, 4 runs (158 to 166 atoms): 391 to 2,013 s each on 16 vCPUs (AMD EPYC, Intel Xeon).", "r²SCAN+rVV10 force constants by finite differences in our DFT code (8 atoms): 106 s on 8 vCPUs (AMD EPYC)."]}